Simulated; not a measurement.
{"reaction": "GeMe3(NiPr2) → GeMe3 + NiPr2", "what": "Loss of NiPr2 from (diisopropylamino)trimethylgermane as a radical, in the gas", "ligands": {"Me": "methyl", "NiPr2": "diisopropylamido"}, "about": "Each species is calculated as one uncharged molecule in vacuum, in its lowest form found, whatever its form in a real solid, liquid or vapour. Molecules are chosen to fill series, and some have never been made.", "series": ["Loss of NiPr2 from MMe3(NiPr2) as a radical, in the gas", "Loss of X from GeMe3X as a radical, in the gas", "Loss of NiPr2 from Ge(NiPr2)Z3 as a radical, in the gas"], "method": {"program": "The DFT code, in Gaussian basis sets, with all electrons and scalar relativity (X2C).", "structures": "Shapes, conformers and spins were searched with the learned potential OrbMol-v2. The lowest few of each spin were then relaxed in PBE0-D3(BJ), which also gave the harmonic vibrations. That used x2c-TZVPPall on C and H, and the energies' basis on other atoms.", "energies": "Single points on those structures, each with a search for lower electronic states, in x2c-TZVPPall (quadruple zeta from K on) with added diffuse functions, and with no counterpoise correction. Open shells are unrestricted, and so is a singlet where that lowers it. Each species has the spin that is lowest in ωB97M-V, which is the main method. ωB97M(2) is a double hybrid.", "CCSD(T)": "On restricted Hartree–Fock orbitals, in x2c-TZVPPall, plus MP2's change on going to x2c-QZVPPall with added diffuse functions. Hf to Hg instead have cc-pwCVTZ-PP and cc-pwCVQZ-PP, with core potentials. The valence is correlated, with any shells just under it, and the rest is frozen. It isn't extrapolated to a complete basis.", "thermal_terms": "An ideal gas at 1 bar, of rigid rotors with PBE0-D3(BJ)'s unscaled harmonic vibrations. The entropy of modes under about 100 cm⁻¹ is damped by Grimme's formula. Only one conformer counts, so entropies and free energies of floppy molecules are rough. All the methods share these terms, and the spin–orbit shift.", "charges_and_bond_orders": "Intrinsic charges and spin populations come from the DFT code's own form of intrinsic atomic orbitals, and bond orders are Wiberg–Mayer indices in similar orbitals.", "spin_orbit_coupling": "Only degenerate radicals' first-order lowering is counted, from their PBE0 orbitals, or for a free atom from the DFT code's built-in PBE atom."}, "check_against_measurements": "This reaction counts as unchecked, as the check had too few cases like it. On 36 measured main-group bond enthalpies (nearly all to H, halogens or alkyls, and none of them to Ga or In), ωB97M-V is off by a mean of 10 kJ/mol (3.1%), and passes the marks that were set beforehand.", "check_of_the_search": "Of 139 random reactions that were searched again, with 2.5 times the effort and other random starts, 0 of 263 species and 2 of 32 saddles came out over 4 kJ/mol lower. The largest fall in a barrier was 41 kJ/mol (13%). The reaction enthalpies moved by a mean of 0.1 kJ/mol (0.04%). That leaves out 1 whose repeat hadn't ended.", "products_less_reactants": {"enthalpy_at_298_K_kJ_per_mol": {"ωB97M-V": 303.8, "PBE0-D3(BJ)": 287.9, "r²SCAN-D4": 270.9, "ωB97M(2)": 311.6, "CCSD(T)": 311.6}, "agreement": "The 5 values agree on its sign. They span 41 kJ/mol, or 13% of ωB97M-V's.", "its_parts_kJ_per_mol": {"ωB97M-V electronic energy": 315.4, "spin–orbit shift": 0.0, "PBE0-D3(BJ) zero-point energy": -13.6, "heating to 298 K": 2.0}, "PBE0-D3(BJ)_entropy_at_298_K_J_per_mol_K": 201, "ωB97M-V_Gibbs_energy_at_1_bar_kJ_per_mol": {"298 K": 244, "500 K": 203, "700 K": 163}, "D3(BJ)_dispersion's_part_of_PBE0's_value_kJ_per_mol": 28.8}, "the_broken_bond_in_PBE0-D3(BJ)": {"ligand": "NiPr2", "distances_Å": {"Ge–N": 1.847}, "bond_order": 0.86, "relaxed_force_constant_N_per_m": 314, "ligand's_intrinsic_charge_e": -0.32, "ligand's_Bader_charge_e": -0.56, "electronic_energy_to_part_the_unrelaxed_fragments_kJ_per_mol": 320, "their_relaxation_afterwards_kJ_per_mol": {"the rest": -1, "the ligand": -21}}, "ceilings_on_the_rate": {"method": "A rough ceiling, as no path was searched: the equilibrium constant, times the rate at which the two products would rejoin if every collision of hard spheres 5 Å across did so, and at most kT/h. A barrier to rejoining, a change of spin or the need to line up makes the real rate lower, perhaps by powers of ten. It's the forward rate alone, in the high-pressure limit, so a small molecule at a reactor's pressure can be far slower, and a surface far faster. The rates aren't checked against measurements, and an error of 10 kJ/mol changes one 8-fold at 300 °C. The methods share their entropies, whose error can be tenfold too, and isn't in the spread.", "200 °C": {"log10_of_the_rate_per_s": {"ωB97M-V": -13.3, "PBE0-D3(BJ)": -11.5, "r²SCAN-D4": -9.6, "ωB97M(2)": -14.1, "CCSD(T)": -14.1}, "spread_across_methods_in_powers_of_ten": 4.5, "in_ωB97M-V": {"set_by": "the products' parting", "ΔH_kJ_per_mol": 302, "log10_of_the_prefactor_of_exp(−ΔH/RT)_per_s": 20.1}}, "300 °C": {"log10_of_the_rate_per_s": {"ωB97M-V": -7.5, "PBE0-D3(BJ)": -6.0, "r²SCAN-D4": -4.5, "ωB97M(2)": -8.2, "CCSD(T)": -8.2}, "spread_across_methods_in_powers_of_ten": 3.7, "in_ωB97M-V": {"set_by": "the products' parting", "ΔH_kJ_per_mol": 301, "log10_of_the_prefactor_of_exp(−ΔH/RT)_per_s": 20.0}}, "400 °C": {"log10_of_the_rate_per_s": {"ωB97M-V": -3.4, "PBE0-D3(BJ)": -2.2, "r²SCAN-D4": -0.9, "ωB97M(2)": -4.0, "CCSD(T)": -4.0}, "spread_across_methods_in_powers_of_ten": 3.2, "in_ωB97M-V": {"set_by": "the products' parting", "ΔH_kJ_per_mol": 300, "log10_of_the_prefactor_of_exp(−ΔH/RT)_per_s": 19.9}}}, "species": [{"species": "GeMe3(NiPr2)", "name": "(diisopropylamino)trimethylgermane", "formula": "C9H23GeN", "spin": "singlet", "starts_relaxed": {"by the learned potential": 32, "by DFT, until clearly higher": 1}, "in_PBE0-D3(BJ)": {"bonds_to_the_centre": [{"ligand": "Me", "count": 3, "distances_Å": {"Ge–C": 1.95}, "bond_order": 0.9, "relaxed_force_constant_N_per_m": 256, "ligand's_intrinsic_charge_e": -0.25}, {"ligand": "NiPr2", "count": 1, "distances_Å": {"Ge–N": 1.847}, "bond_order": 0.86, "relaxed_force_constant_N_per_m": 314, "ligand's_intrinsic_charge_e": -0.32}], "angles_degrees": {"C–Ge–C": [108, 109], "C–Ge–N": [107, 111, 113]}, "centre's_charge_e": {"intrinsic": 1.09, "Bader": 1.76}, "dipole_moment_D": 0.29, "highest_filled_level_eV": -5.67, "orbital_gap_eV": 5.41, "zero_point_energy_kJ_per_mol": 801.3, "entropy_at_298_K_J_per_mol_K": 543, "strongest_harmonic_infrared_bands_[cm⁻¹,km/mol]": [[836, 150], [1230, 131], [3044, 82], [3117, 83], [3125, 90]], "atoms_Å": "Ge 0.000 0.000 0.000; C 0.406 -1.905 0.100; H 0.058 -2.290 1.060; H 1.482 -2.070 0.030; H -0.090 -2.471 -0.688; C -1.929 0.210 -0.263; H -2.205 1.263 -0.309; H -2.473 -0.257 0.560; H -2.239 -0.270 -1.193; C 0.507 0.826 1.691; H -0.065 0.349 2.489; H 1.568 0.674 1.888; H 0.295 1.894 1.713; C -0.001 0.395 -3.682; C 0.998 -0.094 -2.633; C 2.398 -0.208 -3.227; N 0.992 0.683 -1.400; C 1.307 2.099 -1.534; C 0.114 3.021 -1.303; C 2.490 2.506 -0.664; H -1.012 0.428 -3.272; H -0.005 -0.267 -4.551; H 0.251 1.397 -4.036; H 0.696 -1.109 -2.358; H 2.395 -0.860 -4.104; H 3.090 -0.618 -2.490; H 2.780 0.765 -3.545; H 1.619 2.253 -2.572; H 0.386 4.064 -1.485; H -0.715 2.761 -1.963; H -0.243 2.955 -0.272; H 2.250 2.413 0.397; H 3.349 1.866 -0.870; H 2.775 3.544 -0.852"}}, {"species": "GeMe3", "name": "trimethylgermanium", "formula": "C3H9Ge", "spin": "doublet", "⟨S²⟩_in_ωB97M-V": 0.751, "starts_relaxed": {"by the learned potential": 16, "by DFT, until clearly higher": 1}, "in_PBE0-D3(BJ)": {"bonds_to_the_centre": [{"ligand": "Me", "count": 3, "distances_Å": {"Ge–C": 1.962}, "bond_order": 0.94, "relaxed_force_constant_N_per_m": 238, "ligand's_intrinsic_charge_e": -0.24}], "angles_degrees": {"C–Ge–C": [110]}, "centre's_charge_e": {"intrinsic": 0.71, "Bader": 1.12}, "centre's_intrinsic_spin_population": 0.85, "dipole_moment_D": 0.63, "highest_filled_level_eV": -5.24, "orbital_gap_eV": 3.33, "zero_point_energy_kJ_per_mol": 285.1, "entropy_at_298_K_J_per_mol_K": 354, "strongest_harmonic_infrared_bands_[cm⁻¹,km/mol]": [[592, 64], [840, 120], [3043, 33], [3132, 24], [3158, 20]], "atoms_Å": "Ge 0.000 0.000 0.000; C 1.305 0.403 -1.408; H 0.815 0.469 -2.379; H 1.784 1.363 -1.193; H 2.074 -0.368 -1.454; C -1.364 1.409 0.058; H -0.885 2.368 0.274; H -2.096 1.201 0.838; H -1.881 1.484 -0.898; C 0.912 -0.106 1.733; H 1.391 0.853 1.950; H 1.676 -0.882 1.718; H 0.201 -0.328 2.529"}}, {"species": "NiPr2", "name": "diisopropylaminyl radical", "formula": "C6H14N", "smiles": "CC(C)[N]C(C)C", "spin": "doublet", "⟨S²⟩_in_ωB97M-V": 0.754}], "run_times": ["search over shapes, conformers and spins, with the learned potential OrbMol-v2, 3 runs (13 to 34 atoms): 43 to 336 s each on 4 vCPUs (AMD EPYC).", "PBE0-D3(BJ) relaxations and vibrations, in the DFT code (34 atoms): 331 s on 16 vCPUs (AMD EPYC).", "single points in four functionals, with PBE0's charges and bond orders, in the DFT code (34 atoms): 206 s on 16 vCPUs (AMD EPYC).", "PBE0-D3(BJ) relaxations and vibrations, in the DFT code (13 atoms): 67 s on 4 vCPUs (AMD EPYC).", "single points in four functionals, with PBE0's charges and bond orders, in the DFT code (13 atoms): 63 s on 4 vCPUs (AMD EPYC).", "PBE0-D3(BJ) relaxations and vibrations, in the DFT code (21 atoms): 71 s on 8 vCPUs (AMD EPYC).", "single points in four functionals, with PBE0's charges and bond orders, in the DFT code (21 atoms): 65 s on 8 vCPUs (AMD EPYC).", "CCSD(T) in a triple-zeta basis, and MP2 in a quadruple-zeta one, in the DFT code (34 atoms): 77 s on one H200.", "CCSD(T) in a triple-zeta basis, and MP2 in a quadruple-zeta one, in the DFT code (13 atoms): 96 s on 16 vCPUs (AMD EPYC).", "CCSD(T) in a triple-zeta basis, and MP2 in a quadruple-zeta one, in the DFT code, in which at least one calculation stopped for want of memory (21 atoms): 104 s on 16 vCPUs (AMD EPYC).", "CCSD(T) in a triple-zeta basis, and MP2 in a quadruple-zeta one, in the DFT code (21 atoms): 586 s on 32 vCPUs (AMD EPYC).", "PBE0-D3(BJ) single points of the two unrelaxed fragments, in the DFT code (21 atoms): 12 s on 8 vCPUs (AMD EPYC)."]}